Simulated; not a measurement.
{"formula": "LaCuMnSe3", "space_group": "P2_1/m", "property": "altermagnetism and spin splitting", "method": {"name": "r²SCAN", "program": "dft", "known_error": "Its classing of a given order agreed with a second analysis for all 137 antiferromagnets in our tests, so it is as sure as the calculated order and structure."}, "notes": ["These values belong to the calculated collinear order, which may well not be the real one, and another order would have others.", "In the calculated order, spins are opposed in half of the Mn–Mn pairs at 3.87 Å and in all at 4.01 Å. The real crystal's pattern can be another.", "The remaining notes are on the crystal's structure and ground state.", "r²SCAN can choose the wrong magnetic order, or give one to a crystal that really has none."], "caution": "The crystal's structure or ground state is in some doubt; see the notes after the results.", "values": {"is_altermagnet": false, "largest_spin_moment_within_a_sphere_μB": 4.4}, "structure": {"cell": {"a": 7.999, "b": 4.011, "c": 8.756, "beta": 103.53}, "sites": [["La", "2e", 0.1911, 0.25, 0.244], ["Cu", "2e", 0.0772, 0.25, 0.5791], ["Mn", "2e", 0.6646, 0.25, 0.1546], ["Se", "2e", 0.1014, 0.25, 0.8641], ["Se", "2e", 0.5657, 0.25, 0.8433], ["Se", "2e", 0.7589, 0.25, 0.4765]], "relaxed_in": "r²SCAN", "starting_structure": "a calculated one from the Alexandria database"}, "ground_state": {"method": "r²SCAN", "program": "dft", "energy_above_hull_meV_per_atom": 24, "magnetic_order": "antiferromagnetic"}, "notes_on_the_results": {"notes": ["It isn't an altermagnet, since a translation takes one spin's atoms to the other's, which makes the two spins' bands the same at every k-point. None of the orders that were searched is one.", "The remaining notes are on the crystal's structure and ground state.", "Without a U, the gap in r²SCAN of a compound with moments on an open d shell can be several times too narrow."]}}